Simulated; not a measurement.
{"series": "Core levels of the products of the adsorption of HexSH on the close-packed faces of bare metals", "what_changes": "the metal", "about": "These values are gathered from the members' own records, and the series may have further members that aren't given here. A pair of members is compared in the methods that have both. The methods disagree on it if two put it in opposite orders, each by more than any stated margin, and it's otherwise too close to tell if one is within that margin. Signs are counted likewise. A percentage is null where the mean size is within the margin. Agreement between methods doesn't show that they're right.", "quantities": [{"quantity": "S 2p3/2 binding energy from the Fermi level, in eV", "methods_and_checks": ["Plane-wave PAW DFT in VASP 6.6.1, as the difference of total energies with and without a core hole, corrected on a surface for the hole's periodic images. Each functional takes the same structure, which r²SCAN+rVV10 in our DFT code relaxed, mostly from a learned potential's proposal. Each element's binding energies are tied to one measured line, so the functionals' agreement on their size shows little, and it's their changes between members that test them. The runs have a frozen core, and on our test molecules r²SCAN's 2p shifts of Al, Si, P and S were on average 6 to 7% larger than all-electron PySCF's, by up to 0.6 eV, and some metals' were off by as large a share or more. A small shift whose initial- and final-state parts nearly cancel can be off by a larger one. A member with unlike atoms of an element gives the sort that its note names. Unless the quantity names an element, that atom can be of another element from one member to the next, as the one that binds comes first. Outside metals each face has its own zero, its vacuum level, so a change of binding energy between faces includes that of their potentials, and spectra wouldn't show it as it stands. Members can differ in their site and coverage, and their own records have the known errors."], "members": [{"member": "bare Mo(110)", "note": "2p3/2 of S in C6H13S, bonded to C, and to 4 Mo of the surface; its sort is unchecked against measurements", "r²SCAN": 162.91, "RPBE": 162.94, "PBEsol": 163.02}, {"member": "bare Ru(0001)", "note": "2p3/2 of S in C6H13S, bonded to C, and to 3 Ru of the surface; its sort is unchecked against measurements", "r²SCAN": 162.74, "RPBE": 162.79, "PBEsol": 162.87}, {"member": "bare W(110)", "note": "2p3/2 of S in C6H13S, bonded to C, and to 3 W of the surface; its sort is unchecked against measurements", "r²SCAN": 162.92, "RPBE": 162.95, "PBEsol": 163.02}], "agreement": {"margin": 0.1, "all methods": {"on_each_member's_sign": {"agree": 3, "disagree": 0}, "on_each_pair's_order": {"agree": 2, "disagree": 0, "too_close_to_tell": 1}}, "RPBE against r²SCAN": {"on_each_member's_sign": {"agree": 3, "disagree": 0}, "on_each_pair's_order": {"agree": 2, "disagree": 0, "too_close_to_tell": 1}, "mean_difference": 0.0367, "mean_absolute_difference_as_percent_of_the_mean_size": 0.0, "mean_absolute_difference_in_changes_between_members_as_percent_of_their_mean_size": 11.1}, "PBEsol against r²SCAN": {"on_each_member's_sign": {"agree": 3, "disagree": 0}, "on_each_pair's_order": {"agree": 2, "disagree": 0, "too_close_to_tell": 1}, "mean_difference": 0.113, "mean_absolute_difference_as_percent_of_the_mean_size": 0.1, "mean_absolute_difference_in_changes_between_members_as_percent_of_their_mean_size": 16.7}}}, {"quantity": "C 1s binding energy from the Fermi level, in eV", "methods_and_checks": ["Plane-wave PAW DFT in VASP 6.6.1, as the difference of total energies with and without a core hole, corrected on a surface for the hole's periodic images. Each functional takes the same structure, which r²SCAN+rVV10 in our DFT code relaxed, mostly from a learned potential's proposal. Each element's binding energies are tied to one measured line, so the functionals' agreement on their size shows little, and it's their changes between members that test them. The runs have a frozen core, and on our test molecules r²SCAN's 2p shifts of Al, Si, P and S were on average 6 to 7% larger than all-electron PySCF's, by up to 0.6 eV, and some metals' were off by as large a share or more. A small shift whose initial- and final-state parts nearly cancel can be off by a larger one. A member with unlike atoms of an element gives the sort that its note names. Unless the quantity names an element, that atom can be of another element from one member to the next, as the one that binds comes first. Outside metals each face has its own zero, its vacuum level, so a change of binding energy between faces includes that of their potentials, and spectra wouldn't show it as it stands. Members can differ in their site and coverage, and their own records have the known errors."], "members": [{"member": "bare Mo(110)", "note": "1s of C in C6H13S, bonded to 2 H, C and S; its sort is unchecked against measurements", "r²SCAN": 284.96, "RPBE": 284.93, "PBEsol": 284.97}, {"member": "bare Ru(0001)", "note": "1s of C in C6H13S, bonded to 2 H, C and S; its sort is unchecked against measurements", "r²SCAN": 284.87, "RPBE": 284.86, "PBEsol": 284.89}, {"member": "bare W(110)", "note": "1s of C in C6H13S, bonded to 2 H, C and S; its sort is unchecked against measurements", "r²SCAN": 284.87, "RPBE": 284.86, "PBEsol": 284.92}], "agreement": {"margin": 0.1, "all methods": {"on_each_member's_sign": {"agree": 3, "disagree": 0}, "on_each_pair's_order": {"agree": 0, "disagree": 0, "too_close_to_tell": 3}}, "RPBE against r²SCAN": {"on_each_member's_sign": {"agree": 3, "disagree": 0}, "on_each_pair's_order": {"agree": 0, "disagree": 0, "too_close_to_tell": 3}, "mean_difference": -0.0167, "mean_absolute_difference_as_percent_of_the_mean_size": 0.0, "mean_absolute_difference_in_changes_between_members_as_percent_of_their_mean_size": null}, "PBEsol against r²SCAN": {"on_each_member's_sign": {"agree": 3, "disagree": 0}, "on_each_pair's_order": {"agree": 0, "disagree": 0, "too_close_to_tell": 3}, "mean_difference": 0.0267, "mean_absolute_difference_as_percent_of_the_mean_size": 0.0, "mean_absolute_difference_in_changes_between_members_as_percent_of_their_mean_size": null}}}, {"quantity": "shift from the substrate's own line, of a surface atom that the species has changed, in eV", "methods_and_checks": ["Plane-wave PAW DFT in VASP 6.6.1, as the difference of total energies with and without a core hole, corrected on a surface for the hole's periodic images. Each functional takes the same structure, which r²SCAN+rVV10 in our DFT code relaxed, mostly from a learned potential's proposal. Each element's binding energies are tied to one measured line, so the functionals' agreement on their size shows little, and it's their changes between members that test them. The runs have a frozen core, and on our test molecules r²SCAN's 2p shifts of Al, Si, P and S were on average 6 to 7% larger than all-electron PySCF's, by up to 0.6 eV, and some metals' were off by as large a share or more. A small shift whose initial- and final-state parts nearly cancel can be off by a larger one. A member with unlike atoms of an element gives the sort that its note names. Unless the quantity names an element, that atom can be of another element from one member to the next, as the one that binds comes first. Outside metals each face has its own zero, its vacuum level, so a change of binding energy between faces includes that of their potentials, and spectra wouldn't show it as it stands. Members can differ in their site and coverage, and their own records have the known errors."], "members": [{"member": "bare Mo(110)", "note": "3d5/2 of surface Mo bonded to 10 Mo, and to S of the species; its sort is unchecked against measurements", "r²SCAN": -0.17, "RPBE": -0.19, "PBEsol": -0.19}, {"member": "bare Ru(0001)", "note": "3d5/2 of surface Ru bonded to 9 Ru, and to S of the species; its sort is unchecked against measurements", "r²SCAN": -0.29, "RPBE": -0.28, "PBEsol": -0.26}, {"member": "bare W(110)", "note": "4f7/2 of surface W bonded to 10 W, and to S of the species; its sort is unchecked against measurements", "r²SCAN": -0.23, "RPBE": -0.22, "PBEsol": -0.21}], "agreement": {"margin": 0.1, "all methods": {"on_each_member's_sign": {"agree": 3, "disagree": 0}, "on_each_pair's_order": {"agree": 0, "disagree": 0, "too_close_to_tell": 3}}, "RPBE against r²SCAN": {"on_each_member's_sign": {"agree": 3, "disagree": 0}, "on_each_pair's_order": {"agree": 0, "disagree": 0, "too_close_to_tell": 3}, "mean_difference": 0.0, "mean_absolute_difference_as_percent_of_the_mean_size": 5.8, "mean_absolute_difference_in_changes_between_members_as_percent_of_their_mean_size": null}, "PBEsol against r²SCAN": {"on_each_member's_sign": {"agree": 3, "disagree": 0}, "on_each_pair's_order": {"agree": 0, "disagree": 0, "too_close_to_tell": 3}, "mean_difference": 0.01, "mean_absolute_difference_as_percent_of_the_mean_size": 10.1, "mean_absolute_difference_in_changes_between_members_as_percent_of_their_mean_size": null}}}]}